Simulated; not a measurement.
{"formula": "SrCuScSe2S", "space_group": "Cmcm", "property": "point defect", "of": {"defect": "Sc vacancy"}, "method": {"name": "r²SCAN supercell at one k-point, searched from several starting structures in PBEsol, corrected for its size, and set against HSE06's band edges", "program": "VASP 6.6.1, with our DFT code for the band edges and the permittivity, and pydefect 0.10.1 for the correction"}, "notes": ["Charges from +1 to −3 were calculated, in a supercell of 60 atoms whose images lie 9.9 Å apart. There, at one mean-value k-point, away from Γ, VASP relaxed 25 defect structures with PBEsol, and then, with r²SCAN, the best at each charge that the defect held. A relaxation stops, often at its first step in the second functional, once it is predicted to gain under 4 meV more in the first or 8 meV in the second, and that gain is counted. One that runs out of steps may have up to 50 meV left. The size correction (after Kumagai and Oba) uses a static permittivity of 14 to 21 by axis.", "At a charge of −1 or above, the vacancy's holes can bond the anions around it in many ways. So further starting structures brought those anions together, or moved one towards the empty site. The most promising new structures, if any, were also relaxed in r²SCAN, and count where it finds them clearly lower. A still lower one isn't ruled out.", "The remaining notes are on the crystal's structure and ground state.", "r²SCAN puts Cu's and Ag's filled d levels too high, so such a compound's gap is typically 0.6 to 1.1 eV too narrow, and can close."], "caution": "Some of these results are doubtful; see the notes after them.", "values": {"host_band_gap_eV": 1.62, "stable_charges": null, "transition_levels": [{"charges": "+1/-1", "above_valence_band_eV": null, "below_conduction_band_eV": null}, {"charges": "-1/-2", "above_valence_band_eV": null, "below_conduction_band_eV": null}, {"charges": "-2/-3", "above_valence_band_eV": null, "below_conduction_band_eV": null}], "formation_energy_with_fermi_level_at_valence_band_top_eV": {"+1": null, "-1": null, "-2": null, "-3": 3.54}, "formation_energy_with_fermi_level_in_mid_gap_eV": 1.11, "growth_for_these_energies": {"favours_the_defect": "most", "chemical_potentials_from_elements_at_0_K_eV": {"Sc": -5.08}, "in_equilibrium_with": ["elemental Se", "solid CuSe from our own calculations", "solid SrSe from the Materials Project", "solid SrSc₂S₄ from the Materials Project"]}, "opposite_growth": {"chemical_potentials_from_elements_at_0_K_eV": {"Sc": -3.65}, "in_equilibrium_with": ["elemental Cu", "solid SrSe from the Materials Project", "solid SrSc₂S₄ from the Materials Project", "solid SrSc₂Se₄ (structure by analogy)"], "adds_to_formation_energy_eV": 1.43}, "unpaired_electrons": {"+1": 0, "-1": 0, "-2": null, "-3": 0}}, "structure": {"cell": {"a": 3.935, "b": 13.292, "c": 9.914}, "sites": [["Sr", "4c", 0, 0.2606, 0.25], ["Cu", "4c", 0, 0.5253, 0.25], ["Sc", "4a", 0, 0, 0], ["Se", "8f", 0, 0.3635, 0.5564], ["S", "4c", 0, 0.9319, 0.25]], "relaxed_in": "r²SCAN", "starting_structure": "a calculated one from the Open Quantum Materials Database"}, "ground_state": {"method": "r²SCAN", "program": "our DFT code", "energy_above_hull_meV_per_atom": 0, "magnetic_order": "none"}, "notes_on_the_results": {"notes": ["Aligned by the mean electrostatic potential, HSE06's valence-band top lies 0.49 eV below r²SCAN's, and its conduction-band bottom 0.15 eV above r²SCAN's, whose gap is 0.98 eV with the supercell's settings. Unless it is said below, a deep level stays put while those edges move, so its depth changes by that edge's shift.", "At a charge of −2 the hole has a wide orbital made of the band's own states, so that hole's energy is counted from the valence-band top, and moves with it from r²SCAN to HSE06. It isn't clear whether one of its orbitals shifts with a band edge from r²SCAN to HSE06, which leaves its donor level, its acceptor level and its level (−2/−3) unsettled.", "At a charge of −3, its 2 nearest S (at first 2.64 Å away) move about 0.1 Å outwards, its 4 nearest Se (at first 2.73 Å away) move about 0.15 Å outwards, and its 4 nearest Cu (at first 3.18 Å away) move about 0.05 Å inwards. At a charge of −2, with one unpaired electron and 56% of the atoms' spin on four Cu, two S and two Se, its 2 nearest S (at first 2.64 Å away) move about 0.05 Å outwards, its 4 nearest Se (at first 2.73 Å away) move about 0.15 Å outwards, and its 4 nearest Cu (at first 3.18 Å away) move about 0.05 Å inwards. At a charge of +1, one Se atom nearby moves 1.9 Å towards the site, and then has 1 Se at 2.41 Å, 2 Cu at 2.43 to 2.50 Å and 1 Sc at 2.91 Å.", "This method gives each carrier all of its band edge's move from r²SCAN to HSE06, or none of it, though a carrier may really take a part. Carriers that several atoms near the defect share are given none, which may leave the calculated state too low at a charge of +1 and 0. Carriers in a wide orbital are given all of it, which raises the calculated state by 1.0 eV at a charge of −1, and may be too much. So the energy at a charge of +1, 0 or −1 turns on that, and isn't settled. That leaves the list of stable charges and the levels (+1/−2) and (−2/−3) unsettled.", "The closed shell at a charge of −1 came out unstable beside a stable open one, from whose structure it wasn't started. So a lower form or spin of it may have been missed, and its energy and levels aren't settled.", "These numbers aren't settled, and are only for information. With the Fermi level at the valence-band top, the formation energy came out at 2.33 eV at a charge of +1, 2.64 eV at 0, 3.07 eV at −1 and 3.17 eV at −2.", "With the Fermi level near enough to the conduction-band bottom its energy is below zero, so it would form until it had pushed the Fermi level back.", "Its structure at a charge of −1 isn't described here, and may differ by bonds that are broken or made. Only the nearest neighbours are listed, so longer bonds may be left out.", "Separate calculations, on this crystal or similar ones, suggest that, at a charge of −2, the vacancy may have a lower structure than this search found, in which an atom of another element has left its own site for the empty one. So the values that this is estimated to change most aren't given, and others may be off by some tenths of an eV. The other values and notes are for the structures that were found, which may persist behind a barrier that wasn't calculated."], "on_the_method": {"known_error": "This sort of defect wasn't checked systematically, but donors' levels deeper than 0.1 eV were 0.4 eV from measured ones on average, and anion vacancies' 0.6 eV; formation energies were 0.5 eV off for Schottky and Frenkel pairs, nearly all in halides, and a like calculation of neutral oxygen vacancies was 0.8 eV off."}}, "run_times": {"this_property": ["Our DFT code, r²SCAN single point (12 atoms, 48 k-points): 14 s on 4 vCPUs (Intel Xeon).", "Our DFT code, HSE06 single point with band energies (12 atoms, 81 k-points, bands at 1 k-point): 94 s on 16 vCPUs (AMD EPYC).", "Our DFT code, r²SCAN single point with band energies (12 atoms, 96 k-points, bands at 4 k-points): 33 s on 4 vCPUs (Intel Xeon).", "Our DFT code, r²SCAN DFPT Γ-point phonons, permittivity and Born charges with their ground state (12 atoms, 96 k-points, further k-points of its own for the field's response): 53 s on 16 vCPUs (AMD EPYC).", "pydefect, finite-size charge corrections, 33 runs: 2 to 4 s each on 4 vCPUs (AMD EPYC), summing to 76 s.", "Its runs, timed or not, include those on the perfect crystal, and any on an element, but not those behind its hull of competing phases."]}}